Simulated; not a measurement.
{"formula": "ScNi3Cu2", "space_group": "P6/mmm", "property": "optical response and colour of a metal", "method": {"name": "r²SCAN", "program": "dft", "known_error": "In our tests on 21 metals, its reflectance near 633 nm missed the measured one by 4 percentage points in the median, but by 19 to 28 in copper, TiN and AuAl₂, and in an earlier test by 38 in VN."}, "notes": ["The spectrum is that of independent particles, without local fields or spin–orbit coupling. The free electrons' damping isn't calculated, but taken as 0.1 eV. The transitions between bands are smeared by 0.1 eV, and their lifetimes, which would smooth peaks and dips, are left out.", "A reflectance is a flat surface's at normal incidence, and the colour is that of its mirror reflection in daylight. They and ε are means over polarisations. The film is free-standing and has that mean ε, and the sunlight is AM1.5G. The sphere is far smaller than the wavelength, and a value for a range is a mean over photon energy. The dip is the lowest clear local minimum from 390 to 750 nm, and its place is only rough.", "r²SCAN puts the filled d bands of Cu too high, so any transitions from them begin too low, in a true metal by some tenths of an eV.", "The lowest plasmon is taken as the first energy at which ε₁ rises through zero with an ε₂ under 2, or under 5 if that zero is sharp. The strongest peak of energy loss can lie far higher."], "values": {"unscreened_plasma_energy_of_free_electrons_eV": 4.3, "least_unscreened_plasma_energy_over_polarisations_eV": 3.9, "polarisation_of_plasmon_and_onset": "along c", "lowest_plasmon_eV": 7.68, "interband_onset_eV": null, "reflectance_percent": {"450 nm": 49, "550 nm": 58, "633 nm": 65, "650 nm": 66}, "permittivity_at_633_nm": {"ε1": -9.7, "ε2": 17}, "dip_in_reflectance": {"wavelength_nm": 450, "reflectance_percent": 49}, "interband_ε2": {"0.5 eV": 78, "0.75 eV": 76, "1 eV": 49, "1.25 eV": 35, "1.5 eV": 28, "2 eV": 16, "3 eV": 14, "5 eV": 6.6}, "plasmonic_quality_−ε1/ε2_at_633_nm": 0.57, "colour_CIELAB": {"L*": 81, "a*": 3, "b*": 9, "C*": 9}, "sunlight_absorbed_by_an_opaque_piece_percent": 34, "daylight_through_a_10_nm_film_percent": 29, "width_of_hyperbolic_range_eV": 0.0, "absorption_of_a_small_sphere_in_water_um2_per_um3": {"400 to 700 nm": 18, "700 to 1350 nm": 3.9}, "mean_interband_ε2_from_800_to_2500_nm": 53}, "structure": {"cell": {"a": 4.759, "c": 3.939}, "sites": [["Sc", "1a", 0, 0, 0], ["Ni", "3g", 0.5, 0, 0.5], ["Cu", "2c", "1/3", "2/3", 0]], "relaxed_in": "r²SCAN", "starting_structure": "a calculated one from the Alexandria database"}, "ground_state": {"method": "r²SCAN", "program": "dft", "energy_above_hull_meV_per_atom": 77, "magnetic_order": "none"}, "notes_on_the_results": {"notes": ["The free electrons' plasma energy is 4.30 eV (3.9 across c and 5.0 along c). The plasmon is given for light polarised along c, where the crystal conducts best. With the transitions between bands, the lowest plasmon lies at 7.68 eV, where that polarisation's ε₁ rises through zero and ε₂, with the free electrons' part, is 1.6. By axis, the lowest plasmons are: none under 8 eV (a zero at 0.51 eV is too damped) across c and 7.68 eV along c.", "For light polarised along c, the ε₂ of the transitions between bands is already over 1 at 0.3 eV, the lowest energy that is looked at, so no onset is given. A clear window, in which it stays under 1 just above the plasmon, is looked for only where the plasmon lies under 5 eV.", "The absorption of a small sphere of it in water has no strong, clear peak between 0.5 and 5 eV, but rises to 82 μm² per μm³ by 5 eV. The sphere's plasmon needs ε₁ near −3.5 and a small ε₂.", "From 7.69 eV to 7.97 eV, ε₁ is negative for one polarisation and positive for another, and that is the widest of several such stretches. But to count as hyperbolic it has to be larger in size than ε₂ in both, and no such range is 0.05 eV wide. Within that stretch it comes nearest at 7.80 eV, where ε is −0.83 + 2.3i across c and 0.22 + 1.8i along c."]}, "run_times": {"this_property": ["r²SCAN single point with independent-particle optics (6 atoms, 891 k-points, 99 bands, k·p interpolation between the k-points): 68 s on 4 vCPUs (AMD EPYC)."]}}